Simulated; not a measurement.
{"formula": "Rh2SnSb", "space_group": "Pmc2_1", "property": "Mössbauer parameters", "of": {"nucleus": "121Sb"}, "method": {"name": "r²SCAN", "program": "dft", "known_error": "In our tests its isomer shifts missed 16 measured ones by 0.5 mm/s on average, and its quadrupole couplings missed 83 measured ones of various elements, three of them Sb's, by 10% in the median."}, "notes": ["The parameters are for atoms at rest. Velocities are for the γ ray of 37.13 keV. The coupling is eQVzz, for the ground level's tabulated quadrupole moment Q of −543 mb (Stone, IAEA, INDC(NDS)-0833, 2021).", "The isomer shift is against InSb, from the density at the nucleus by a straight line that is fitted to the measured shifts of 16 sites. In our tests that line put InSb itself at +0.47 mm/s, and not at zero. How well it ranks similar crystals hasn't been tested.", "Spin–orbit coupling is left out, which can move the gradients at and beside Sn and Sb. In our tests it moved some heavy elements' by next to nothing, and Bi's in Bi₂Se₃ by over half.", "Where the asymmetry is near 1, the signs and Vzz's axis say little."], "values": {"sites": {"Sb": {"isomer_shift_mm_per_s": 1.37, "quadrupole_coupling_mm_per_s": 4.27, "Vzz_1e21_V_per_m2": -9.75, "asymmetry": 0.9, "Vzz_axis": "towards a neighbouring Rh"}}}, "structure": {"cell": {"a": 3.878, "b": 6.554, "c": 5.837}, "sites": [["Rh", "2a", 0, 0.0453, 0], ["Rh", "2b", 0.5, 0.4545, 0.0117], ["Sn", "2a", 0, 0.3392, 0.3052], ["Sb", "2b", 0.5, 0.1669, 0.703]], "relaxed_in": "r²SCAN", "starting_structure": "a calculated one from the Open Quantum Materials Database"}, "ground_state": {"method": "r²SCAN", "program": "dft", "energy_above_hull_meV_per_atom": 0, "magnetic_order": "none"}, "notes_on_the_results": {"notes": ["By Löwdin's projections, Sb's valence shell holds 1.56 s and 3.22 p electrons, of which the p orbital along the axis of Vzz holds 1.12 electrons, and the two across it 1.05 each on average. These counts move charge from anions to cations, so they compare only between sites with like neighbours, and to about 0.03 electron. In our tests an imbalance of under 0.2 electron followed the gradient poorly. In a few test crystals an s electron was worth about −19 mm/s of shift, and a p electron +1."]}, "run_times": {"this_property": ["r²SCAN single point with electric field gradients, 2 runs (8 atoms): 21 s (1,232 k-points) and 38 s (2,700 k-points) on 16 vCPUs (AMD EPYC).", "r²SCAN single point (8 atoms, 600 k-points): 50 s on 4 vCPUs (AMD EPYC).", "Together these used 19 vCPU-minutes."]}}